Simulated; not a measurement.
{"formula": "Fe3Pd4", "space_group": "C2/m", "property": "magnetic moments under pressure", "method": {"name": "r²SCAN, from cells of slightly less and more volume with the shape and atoms relaxed, at 0 K", "program": "dft", "known_error": "In our tests of r²SCAN on three strongly magnetic metals, the net moment's fall with pressure was within 12% of the measured one in two of them, but three times too small in YFe₂, and in 29 crystals whose d ln m/d ln V was 1 or more, another meta-GGA found no magnetic order in half, and typically differed by a factor of two in the rest."}, "notes": ["The remaining notes are on the crystal's structure and ground state.", "r²SCAN puts the magnetic metals Cr, Fe and Co too low in energy beside many of their compounds, so one that has been made can seem unstable, most of all where that element is among its competing phases.", "r²SCAN can give a metal moments that are too large, or that the real one lacks, and can choose the wrong order."], "structure": {"cell": {"a": 8.71, "b": 3.814, "c": 5.893, "beta": 94.54}, "sites": [["Fe", "2a", 0, 0, 0], ["Fe", "4i", 0.2748, 0, 0.857], ["Pd", "4i", 0.1456, 0, 0.4151], ["Pd", "4i", 0.4346, 0, 0.2645]], "relaxed_in": "r²SCAN", "starting_structure": "a calculated one from the Alexandria database"}, "values": {"log_moment_slope_with_log_volume": 0.3, "hydrostatic_bulk_modulus_GPa": 174}, "ground_state": {"method": "r²SCAN", "program": "dft", "energy_above_hull_meV_per_atom": 34, "magnetic_order": "ferromagnetic"}, "notes_on_the_results": {"notes": ["With 2% less and more volume (steps of 0.02 in ln V), and the shape and atoms relaxed, in the same magnetic order, the pressure changes by +3.66 and −3.29 GPa, which is a bulk modulus of 174 GPa. Each 1% of volume changes a by 0.38%, b by 0.28% and c by 0.34%, and the angles too.", "The integral of the spin density's size, which is 1.66 μB per atom, changes by −0.60% when squeezed and by +0.60% when stretched, so d ln m/d ln V is 0.30. The net moment changes by −0.052 and +0.055 μB per formula unit."]}, "run_times": {"this_property": ["r²SCAN relaxation in a fixed cell, 7 runs (7 atoms, 960 k-points, spin-polarised): from 26 s (2 steps) to 47 s (3 steps) on 16 vCPUs (AMD EPYC), summing to 4.2 min."]}}